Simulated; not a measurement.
{"formula": "CuAsF5", "space_group": "C2/c", "property": "a calculation that gave no result", "of": {"calculation": "magnetocrystalline anisotropy", "settings": {"functional": "r2SCAN", "self-consistent": false}}, "method": {"name": "magnetocrystalline anisotropy, for the crystal as relaxed in r²SCAN+U+rVV10 (U = 3 eV on Cu)", "program": "dft"}, "notes": ["The remaining notes are on the crystal's structure and ground state.", "In our tests on five chlorides and bromides, the gap in r²SCAN with a U was up to 1.5 eV too narrow. We have tested no fluoride, whose gap may be several eV too narrow.", "r²SCAN+U+rVV10 can choose the wrong magnetic order, or give one to a crystal that really has none."], "structure": {"cell": {"a": 6.721, "b": 7.648, "c": 7.16, "beta": 100.68}, "sites": [["Cu", "4a", 0, 0, 0], ["As", "4e", 0, 0.4387, 0.25], ["F", "4e", 0, 0.9278, 0.25], ["F", "8f", 0.1186, 0.2769, 0.1364], ["F", "8f", 0.2232, 0.421, 0.475]], "relaxed_in": "r²SCAN+U+rVV10 (U = 3 eV on Cu)", "starting_structure": "a calculated one from the Alexandria database"}, "ground_state": {"method": "r²SCAN+U+rVV10", "program": "dft", "energy_above_hull_meV_per_atom": 61, "magnetic_order": "antiferromagnetic"}, "notes_on_the_results": {"notes": ["The anisotropy is not settled, since second variation couldn't be solved, and self-consistent runs alone aren't made for an order of so low a symmetry. The finest k-mesh has 63 points, with a smearing of 0.05 eV."]}, "run_times": {"this_calculation": ["r²SCAN single point with force-theorem magnetic anisotropy, stopped by an error (14 atoms, 63 k-points, spin-polarised): 29 s on 16 vCPUs (AMD EPYC).", "r²SCAN single point (14 atoms, 63 k-points, spin-polarised): 14 s on 16 vCPUs (AMD EPYC).", "pymatgen, Ewald sums of magnetic dipoles: 1 s on 4 vCPUs (AMD EPYC).", "Together these used 12 vCPU-minutes."]}}